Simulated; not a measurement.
{"formula": "Mo3PdPtN", "space_group": "P2_13", "property": "Bader charges", "method": {"name": "r²SCAN, with Bader's analysis of the density", "program": "our DFT code", "known_error": "In our tests on over 100 crystals, our DFT code's and VASP's mean charges of an element differed by 0.01 e in the median, and by about 0.3 e at most, in perchlorates, where our DFT code's match a calculation with all the electrons."}, "notes": ["A Bader charge is not an oxidation state: in a salt it's usually smaller, and in an alloy it also counts how the atoms share the space.", "Our own script averages the atoms' charges, and gives any maximum of the density on a bond between two like atoms of a non-metal or metalloid to those atoms.", "Electrons between the atoms, as in an electride, count as an atom's unless the density has a maximum there.", "The values leave out spin–orbit coupling."], "structure": {"cell": {"a": 6.837}, "sites": [["Mo", "12b", 0.0464, 0.1222, 0.8023], ["Pd", "4a", 0.1923, 0.1923, 0.1923], ["Pt", "4a", 0.5589, 0.5589, 0.5589], ["N", "4a", 0.8737, 0.8737, 0.8737]], "relaxed_in": "r²SCAN", "starting_structure": "a calculated one from the Materials Project"}, "values": {"mean_charges_e": {"Mo": 1.01, "Pd": -0.53, "Pt": -1.0, "N": -1.49}, "mean_basin_volumes_Å3": {"Mo": 12.8, "Pd": 14.9, "Pt": 17.7, "N": 8.8}}, "ground_state": {"method": "r²SCAN", "program": "our DFT code", "energy_above_hull_meV_per_atom": 0, "magnetic_order": "none"}, "run_times": {"this_property": ["Our DFT code, r²SCAN single point with Bader charges (24 atoms, 250 k-points): 49 s on 4 vCPUs (AMD EPYC)."]}}